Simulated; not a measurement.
{"formula": "SrCa2YS4", "space_group": "P2/m", "property": "surface energy and work function", "of": {"face": "(1 0 0)", "termination": "half a plane of Ca, with 2 S at 1.64 Å beneath it as cut"}, "method": {"name": "r²SCAN on a slab", "program": "dft", "known_error": "In our r²SCAN tests, work functions were 0.2 eV too low on average and up to 0.7 (37 faces of 16 crystals), and five elements' mean surface energies within 21% of measurement; compounds' are untested."}, "notes": ["The surface stress is rough: in our test on one face of a metal, it went from 0.8 to 1.9 N/m with the mesh and the thickness.", "The cut leaves half of one plane on each side, and a face that ends in a whole plane can have very different values.", "The cut breaks 21.1 Ca–S (2.81 to 2.91 Å) bonds per nm², for the two new faces together.", "The slab is bare and stoichiometric. A learned potential (PET-OMat) chose its cut and starting positions, from which r²SCAN relaxed it. A reconstruction may have been missed, and no other thickness was tried."], "structure": {"cell": {"a": 6.992, "b": 4.033, "c": 7.036, "beta": 109.28}, "sites": [["Sr", "1a", 0, 0, 0], ["Ca", "1e", 0.5, 0.5, 0], ["Ca", "1g", 0.5, 0, 0.5], ["Y", "1f", 0, 0.5, 0.5], ["S", "2m", 0.2486, 0, 0.7392], ["S", "2n", 0.2554, 0.5, 0.2639]], "relaxed_in": "r²SCAN", "starting_structure": "a calculated one from the Alexandria database", "slab": {"atoms": 32, "thickness_A": 13.2, "surface_cell": {"a": 7.04, "b": 8.07, "gamma": 90.0}}}, "values": {"surface_energy_J_per_m2": 1.11, "work_function_eV": 2.95, "tensile_surface_stress_averaged_over_directions_N_per_m": -0.4, "outer_atoms_move_out_from_slab_middle_A": {"Ca": {"least": -0.25, "greatest": -0.12}}}, "ground_state": {"method": "r²SCAN", "program": "dft", "energy_above_hull_meV_per_atom": 40, "magnetic_order": "none"}, "run_times": {"this_property": ["The learned potential PET-OMat, first guess at the structure, which DFT may not use (8 atoms): 6 s on 4 vCPUs (AMD EPYC).", "The learned potential PET-OMat, screening and relaxations of candidate slabs, 4 runs (at most 112 atoms): from 26 s (1 face) to 1.8 min (14 faces) on 16 vCPUs (Intel Xeon), summing to 3.2 min.", "r²SCAN relaxation in a fixed cell, 3 runs (cell with vacuum): from 38 s (32 atoms, 30 k-points, 4 steps) to 62 s (24 atoms, 45 k-points, 6 steps) on 16 vCPUs, summing to 2.3 min.", "r²SCAN single point, 6 runs: from 17 s (8 atoms, 1,176 k-points) to 50 s (32 atoms, 56 k-points, cell with vacuum) on 16 vCPUs, summing to 3.1 min.", "Together these used 2.3 vCPU-hours.", "These runs were for 3 cuts of its faces together."]}}